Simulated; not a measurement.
{"formula": "YPu2F8", "space_group": "C2/m", "property": "orbital make-up of the electronic states", "method": {"name": "r²SCAN+U (U = 1 eV on Pu), with Löwdin's projections of the states", "program": "dft", "known_error": "We haven't tested it with a U on an f shell, and without a U another choice of orbitals often changes a share by 10 to 60% of itself, and typically moves a centre by 0.1 eV, or by 0.3 for an early metal's d and 0.7 for a metal's p."}, "notes": ["The DFT code projects the states on free atoms' orbitals, made orthogonal by Löwdin's method, and our own script averages over energy, so counts and shares are approximate.", "A shell's centre is the mean energy of the middle 80% of its filled states, over all its element's atoms, and its marks are the means around their 10% and 90% points. Its count includes its share of the bonds, so a formally empty shell has one too.", "What a shell has below the lowest energy that is counted, as in the 2s bands of N, O and F, is left out, so its count can be short.", "Energies are from the Fermi level, and states are counted down to −12 eV. A shell may have gaps between its marks, so its centre is a mean and needn't be a level. Weight in a distant band can pull a mark far out, and the centre too.", "The U lowers the filled states of the shell that it acts on and raises the empty ones, so these figures depend on its size.", "In reality the 5f states of Pu are much changed by spin–orbit coupling and by correlation, which are left out, so their figures are only a rough guide.", "Densities of states are of both spins, and are converged to about 5%, except beside narrow peaks and in dips. Those at the Fermi level are averaged over about 0.1 eV, so beside a steep edge they take in its tail.", "The rest of the states lies in shells that aren't named, such as most elements' outer s, or in no orbital, as between the atoms. Most metals' empty p shells aren't projected on, so their neighbours' counts and shares take in part of that weight.", "The d shells of Y and Pu are wide enough to take in part of the neighbours' states, so their weight in the filled states and at the Fermi level can be too high.", "The remaining notes are on the crystal's structure and ground state.", "The ground state's moments on plutonium are the spins alone, without the orbital moments that spin–orbit coupling brings. The real moments on plutonium, and their order, may be quite different, and in many such metals they vanish.", "r²SCAN+U can choose the wrong magnetic order, or give one to a crystal that really has none."], "caution": "The crystal's structure or ground state is in some doubt; see the notes after the results.", "values": {"filled_shells": {"Y 4d": {"electrons_per_atom": 0.9, "centre_eV": -8.48, "lower_mark_eV": -9.3, "upper_mark_eV": -7.3}, "Pu 6d": {"electrons_per_atom": 0.8, "centre_eV": -8.43, "lower_mark_eV": -9.2, "upper_mark_eV": -7.1}, "Pu 5f": {"electrons_per_atom": 5.6, "centre_eV": -1.41, "lower_mark_eV": -2.5, "upper_mark_eV": -0.6}, "F 2p": {"electrons_per_atom": 5.5, "centre_eV": -7.81, "lower_mark_eV": -9.0, "upper_mark_eV": -6.9}}, "states_at_the_fermi_level_per_eV_per_atom": 0.64, "mean_states_per_eV_per_atom_in_ranges_from_the_fermi_level": {"−1.5 to 0 eV": 0.3, "−0.3 to 0 eV": 0.3, "0 to 0.3 eV": 0.3, "0 to 1.5 eV": 0.2}, "shares_at_the_fermi_level_percent": {"Pu 5f": 96, "F 2p": 2, "Pu 6d": 1, "the rest": 1}, "states_at_the_fermi_level_per_eV_per_atom_of_its_element": {"Y 4d": 0.017, "Pu 6d": 0.033, "Pu 5f": 3.38, "F 2p": 0.015}}, "structure": {"cell": {"a": 12.937, "b": 3.995, "c": 7.38, "beta": 102.61}, "sites": [["Y", "2a", 0, 0, 0], ["Pu", "4i", 0.2347, 0, 0.7332], ["F", "4i", 0.0548, 0, 0.7453], ["F", "4i", 0.1926, 0, 0.0734], ["F", "4i", 0.3069, 0, 0.4475], ["F", "4i", 0.4249, 0, 0.8687]], "relaxed_in": "r²SCAN+U (U = 1 eV on Pu)", "starting_structure": "a calculated one from the Alexandria database"}, "ground_state": {"method": "r²SCAN+U", "program": "dft", "energy_above_hull_meV_per_atom": 117, "magnetic_order": "ferromagnetic", "kind_of_order_is_decided_in_this_method": false}, "notes_on_the_results": {"notes": ["Within 1.5 eV of the Fermi level the density of states, per eV and atom and averaged over about 0.1 eV, is highest (1.41) at −1.00 eV. It stays above half of that from −1.13 to −0.88 eV. Unaveraged, it is under 0.002, as in a gap or a very light band, from about −0.87 to −0.12 eV.", "The remaining notes are on the crystal's structure and ground state.", "The lowest calculated mixture of competing phases rests on the fitted energy of Pu, with which that metal's compounds can be off by 1 eV for each of its atoms. Alloys and other metal-rich compounds of Pu are left out in r²SCAN+U, and one of them might lower the mixture.", "The magnetic order is undecided, since the lowest states are too close to rank with confidence.", "The electrons with a U may settle in several states, and this is the lowest that a search found in this cell.", "The ground state's Fermi level lies about 0.1 eV above a gap of about 0.8 eV, with 1 electron between them for every 11 atoms, and about 0.2 eV below a gap of about 0.5 eV, with 1 hole between them for every 11 atoms.", "The crystal comes out as a metal with its U, which suits insulators: a U favours moments, and an order of charges or orbitals that would open a gap can be missed."]}, "run_times": {"this_property": ["r²SCAN+U single point with density of states (11 atoms, 405 k-points, 2,601-point k-mesh for the density of states, spin-polarised): 2.5 min on 16 vCPUs (Intel Xeon)."]}}